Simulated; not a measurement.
{"formula": "Co3Sn2S2", "space_group": "R-3m", "property": "magnetic ground state among collinear orders", "method": {"name": "r²SCAN", "program": "dft", "known_error": "On metals of V to Ni other than oxides and halides in our tests, it told rightly whether a magnet has a net moment or is an antiferromagnet in 82 of 96, made strong magnets' net moments 14% too large on average, and gave moments to 13 of 22 that have no magnetic order."}, "notes": ["The moments are spins alone, and a site's is that within a sphere whose radius is about 0.4 of its atom's shortest bond.", "A label such as Sn1 counts that element's sites, in the structure's order.", "The values with spin–orbit coupling rest on a further run, with no atom moved and the spins started along c. All the others leave it out.", "The polarisation is averaged over about 0.1 eV.", "r²SCAN can give a metal moments that are too large, or that the real one lacks, and can choose the wrong order.", "r²SCAN puts the magnetic metals Cr, Fe and Co too low in energy beside many of their compounds, so this crystal's energy above the hull may be too high."], "caution": "Some of these results are doubtful; see the notes after them.", "values": {"magnetic_order": "ferromagnetic", "kind_of_order_is_decided_in_this_method": false, "net_moment_μB_per_formula_unit": 1.0, "magnetisation_T": 0.11, "site_moments_μB": {"Co": 0.44, "Sn1": -0.03}, "spin_polarisation_at_fermi_level_percent": 100, "whole_band_gap_of_the_insulating_spin_eV": 0.68, "with_spin_orbit": {"sizes_of_spin_moments_μB": {"Co": 0.44}, "net_spin_moment_μB_per_formula_unit": 1.0}, "without_it_on_the_same_k_points": {"sizes_of_spin_moments_μB": {"Co": 0.44}, "net_spin_moment_μB_per_formula_unit": 1.0}, "list_of_orders": [{"order": "parallel spins", "energy_meV_per_magnetic_atom": 0}, {"order": "spins opposed in none of the Co–Co pairs at 2.68 Å, all at 4.61 Å, none at 4.64 Å and all at 5.33 Å (0.6 μB on Co)", "energy_meV_per_magnetic_atom": 3.9}, {"order": "spins opposed in none of the Co–Co pairs at 2.68 Å, none at 4.61 Å, all at 4.64 Å and 1/3 at 5.33 Å (0.6 μB on only 2/3 of the Co)", "energy_meV_per_magnetic_atom": 24}, {"order": "spins opposed in 1/3 of the Co–Co pairs at 2.68 Å, 2/3 at 4.61 Å, 2/3 at 4.64 Å and 2/3 at 5.33 Å", "energy_meV_per_magnetic_atom": 34}]}, "measured": ["The measured magnetic order is ferromagnetic, at 15 K, by neutron diffraction and polarimetry, on a single crystal (Soh et al., arXiv:2110.00475, 2021).", "The measured net moment is about 0.9 μB per formula unit, at 2 K, by SQUID magnetometry, on a single crystal (Thakur et al., arXiv:2002.05062, 2020).", "The measured ordered moment of its Co atoms is about 0.28 μB, at 8 K, by neutron diffraction, on co-aligned single crystals (Liu et al., arXiv:2006.07339, 2020).", "A real order can be non-collinear, or repeat over a longer distance than any of the few arrangements that are calculated.", "A measured moment includes the orbital part, which a calculation without spin–orbit coupling leaves out.", "An ordered moment that is measured by neutrons includes the orbital part, and in an antiferromagnet is lowered by zero-point fluctuations of the spins, while a calculated one is the spin within a sphere.", "Measured: ordered moment 0.3 μB (rhombohedral shandite, for Co, earlier transport measurements as cited).", "Measured: ordered moment 0.33 μB (rhombohedral shandite, single crystal, for Co, 10 K, SQUID hysteresis loop).", "Measured: saturation moment per atom 0.1412 μB (single crystal, 50 K, saturation magnetisation from M-H loop).", "Measured: saturation moment per atom 0.12 μB (shandite, single crystal, 5 K, VSM hysteresis loop with fit).", "Measured: saturation moment per atom 0.1243 μB (powder, magnetisation).", "Measured: saturation moment per atom 0.1314 μB (single crystal, magnetisation).", "Measured: saturation moment per atom 0.124 μB (shandite, single crystal)."], "structure": {"cell": {"a": 5.362, "c": 13.011}, "sites": [["Co", "9d", 0.5, 0, 0.5], ["Sn", "3a", 0, 0, 0], ["Sn", "3b", 0, 0, 0.5], ["S", "6c", 0, 0, 0.2804]], "relaxed_in": "r²SCAN", "starting_structure": "a measured one from the Crystallography Open Database"}, "ground_state": {"method": "r²SCAN", "program": "dft", "energy_above_hull_meV_per_atom": 20}, "notes_on_the_results": {"notes": ["By their coarse meshes of k-points, the list's energies can be several meV off.", "The magnetic order is undecided, since the lowest states are too close to rank with confidence. One of them has opposed spins and no net moment, and the values are for another.", "This is the lowest state found from nine collinear starts. The list's distances and energies, per Co, are from rougher runs with fewer k-points, on the structure relaxed from parallel spins. With the two compared states relaxed and with the full k-points, the best other state lies 3.6 meV per Co higher. The list leaves out further states, from +42 up.", "It is a half-metal, with its gap in the minority spin."]}}